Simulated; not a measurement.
{"formula": "Y3Pd3Zn", "space_group": "Cmcm", "property": "orbital make-up of the electronic states", "method": {"name": "r²SCAN, with Löwdin's projections of the states", "program": "our DFT code", "known_error": "In our tests on 61 crystals, our DFT code and VASP agreed within 0.05 eV on a centre and 1 point on a share nine times in ten, but another choice of orbitals often changes a share by 10 to 60% of itself, and typically moves a centre by 0.1 eV, or by 0.3 for an early metal's d and 0.7 for a metal's p."}, "notes": ["Our DFT code projects the states on free atoms' orbitals, made orthogonal by Löwdin's method, and our own script averages over energy, so counts and shares are approximate.", "A shell's centre is the mean energy of the middle 80% of its filled states, over all its element's atoms, and its marks are the means around their 10% and 90% points. Its count includes its share of the bonds, so a formally empty shell has one too.", "In our tests against measurement (in arXiv:1505.05245 and arXiv:2007.11150), r²SCAN put the d states of Zn and Cd 1.6 to 3.2 eV too high.", "Energies are from the Fermi level, and states are counted down to −12 eV, or −17 for Y 4d and Zn 3d. A shell may have gaps between its marks, so its centre is a mean and needn't be a level. Weight in a distant band can pull a mark far out, and the centre too.", "Densities of states are of both spins, and are converged to about 5%, except beside narrow peaks and in dips. Those at the Fermi level are averaged over about 0.1 eV, so beside a steep edge they take in its tail.", "The rest of the states lies in shells that aren't named, such as most elements' outer s, or in no orbital, as between the atoms. Most metals' empty p shells aren't projected on, so their neighbours' counts and shares take in part of that weight.", "The d shell of Y is wide enough to take in part of the neighbours' states, so its weight in the filled states and at the Fermi level can be too high."], "values": {"filled_shells": {"Y 4d": {"electrons_per_atom": 2.0, "centre_eV": -2.3, "lower_mark_eV": -4.6, "upper_mark_eV": -0.3}, "Pd 4d": {"electrons_per_atom": 9.3, "centre_eV": -3.56, "lower_mark_eV": -4.4, "upper_mark_eV": -2.6}, "Zn 3d": {"electrons_per_atom": 10.0, "centre_eV": -7.47, "lower_mark_eV": -7.6, "upper_mark_eV": -7.2}}, "states_at_the_fermi_level_per_eV_per_atom": 0.66, "mean_states_per_eV_per_atom_in_ranges_from_the_fermi_level": {"−1.5 to 0 eV": 0.47, "−0.3 to 0 eV": 0.56, "0 to 0.3 eV": 0.77, "0 to 1.5 eV": 0.85}, "shares_at_the_fermi_level_percent": {"Y 4d": 58, "Pd 4d": 11, "the rest": 31}, "states_at_the_fermi_level_per_eV_per_atom_of_its_element": {"Y 4d": 0.9, "Pd 4d": 0.16, "Zn 3d": 0.007}}, "structure": {"cell": {"a": 4.028, "b": 10.28, "c": 14.445}, "sites": [["Y", "4c", 0, 0.0298, 0.25], ["Y", "8f", 0, 0.303, 0.104], ["Pd", "4c", 0, 0.7498, 0.25], ["Pd", "8f", 0, 0.4115, 0.5912], ["Zn", "4a", 0, 0, 0]], "relaxed_in": "r²SCAN", "starting_structure": "a calculated one from the Alexandria database"}, "ground_state": {"method": "r²SCAN", "program": "our DFT code", "energy_above_hull_meV_per_atom": 43, "magnetic_order": "none"}, "notes_on_the_results": {"notes": ["Within 1.5 eV of the Fermi level the density of states, per eV and atom and averaged over about 0.1 eV, is highest (1.08) at the upper end of that range. Within 1.5 eV of the Fermi level it is lowest (0.39) at the lower end of that range."]}, "run_times": {"this_property": ["Our DFT code, r²SCAN single point with density of states (14 atoms, 300 k-points, 1,620-point k-mesh for the density of states): 52 s on 16 vCPUs (AMD EPYC)."]}}